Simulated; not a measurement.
{"reaction": "[Co(H₂O)₆]²⁺ + NCS⁻ ⇌ [Co(NCS)(H₂O)₅]⁺ + H₂O", "what": "Binding of NCS⁻, to give Co(II) with 1 × thiocyanate, at a net charge of +1", "ligand": {"name": "thiocyanate", "as_a_neutral_molecule": "HNCS", "SMILES_without_its_movable_protons,_and_with_its_donors_numbered": "[S-:1]C#[N:2]"}, "about": "An equilibrium in water at 25 °C and infinite dilution, of the sort that decides what wet etches, cleans and polishes dissolve and keep in solution. A complex here has one central atom, and is given in its lowest form found, with whatever number of bound waters that has. Ions and ligands are crossed to fill series, so many of these species would really precipitate, polymerise or react further, or form too slowly to be seen, and none of that is considered.", "series": ["Binding of NCS⁻, to give M(II) with 1 × thiocyanate, at a net charge of +1", "Binding of L, with a charge of −1, to give Co(II) with 1 × L, at a net charge of +1", "Binding of NCS⁻, to give Co(II) with n × thiocyanate, at a net charge of +2 − n"], "method": {"solvent": "There are two models of the water, both inside a continuum. The fuller one gives each solute 12 explicit outer waters, beyond any that are bound to its centre. The other has no outer waters. The continuum has no hydrogen bonds, and hydrates small or highly charged ions too weakly, so without outer waters a reaction that neutralises charge is often too favourable by many powers of ten.", "structures": "The learned potential OrbMol-v2, with a cheap continuum and corrections from DFT, searched the number of bound waters, the donors, the protons' places, the shape and the conformation. The lowest forms were then relaxed in B3LYP-D4 by PySCF, in C-PCM water with SMD's radii, with def2-SVP on H to F, def2-TZVP on heavier atoms (less the main groups' f functions), and diffuse functions on N, chalcogens and halogens. They were ranked by their free energy in ωB97M-V, the main method, less 8 kJ/mol for each bound water, which is our estimate of its gain from outer waters. The lowest was given outer waters, as were any close second and any likely form with one or two more bound waters, which may last only among outer ones. The lowest of those was then taken, by that method and the potential's vibrations, or by DFT's own where those were in doubt. It's used in every method. The model with no outer waters uses the form from which that cluster was begun, which needn't be its own lowest. Except under its clusters, a species is described below as it is with no outer waters.", "outer_waters": "The learned potential searched about 250 arrangements of the outer waters on that form, and B3LYP-D4 relaxed the whole of the likeliest cluster in which the solute keeps its protons and ligands. Its vibrations are from one-sided differences of DFT's forces, less the potential's estimate of their anharmonic error. A solute X has the chemical potential of X(H₂O)₁₂, less that of (H₂O)₁₂ at a twelfth of the liquid's concentration. One minimum so stands for the liquid's many arrangements. Bound waters may come off as it relaxes, which leaves more than 12 outer ones, and those further ones are subtracted at water's own chemical potential. The solute's conformation isn't searched again among the waters, so it may keep an inner hydrogen bond that they would really open. A free ligand, or an ion with only water's ligands, usually has the mean of two or three independent searches. Any CCSD(T) value with outer waters is ωB97M-V's, plus what CCSD(T) changes in the reaction without them, in which each proton is for this counted as H₃O⁺ less H₂O. There is none if a species has another form among the waters.", "free_energies": "All methods share the terms for nuclear motion: a rigid rotor with B3LYP-D4's unscaled harmonic vibrations, from differences of its forces, with Grimme's free-rotor entropy for modes under about 100 cm⁻¹. Small imaginary wavenumbers, which waters' nearly free turns often give, count as real. The terms include the spin's multiplicity and the symmetry number, which for a complex and its clusters is that of its donors on the nearest ideal polyhedron, halved if it's chiral and its ligand isn't. A linear complex has the whole molecule's, if that is larger. Other forms, conformers and orbital degeneracy aren't counted. Solutes are at 1 mol/L, and water is the pure liquid.", "energies": "Final energies are single points by PySCF, in the def2-TZVPD basis with density fitting, in SMD's continuum of water at 25 °C, with SMD18's radii for Br and I and at least 2 Å for each metal. Elements past Kr have def2's scalar-relativistic core potentials, and there is no other relativity, no spin–orbit coupling and no counterpoise correction. The second continuum is C-PCM, with 1.2 times the van der Waals radii (1.32 Å for H, and at least 2.4 Å for metals) and no surface tensions. The values in a vacuum are on the same structures. There most ions with two or more negative charges don't bind their last electrons, which only the basis holds in. ωB97M-V was repeated in def2-QZVPPD, as a check of the basis. Psi4 repeated ωB97M-V as a second code, with PCMSolver's IEF-PCM on the same spheres, in the median of five tilings. It began from PySCF's orbitals in a small basis, and took from PySCF SMD's surface tensions and any core potentials' integrals. Open shells are unrestricted. Several fillings of the centre's open shell were tried where its levels lie close.", "water": "With outer waters, a water molecule's chemical potential is the step from (H₂O)₁₂ to (H₂O)₁₃, by the means of about 16 searches of each. Without them, it's that of one molecule in the continuum, at 55.34 mol/L.", "properties": "Charges, spins and Wiberg's bond orders are of ωB97M-V's orbitals in SMD, in intrinsic atomic orbitals that are built on the free atoms' Hartree–Fock orbitals. The frontier levels are that calculation's too, where the lowest empty one is often a diffuse state, and the dipole is about the centre of mass.", "tests": "Of 464 species that were searched again with twice the starts, 13 came out over 14 kJ/mol lower with outer waters, which is 2.5 powers of ten in a constant, and 13 as much higher. The largest fall was 25 kJ/mol. Of 925 searches of outer waters on ions that had several, 1 ended over 25 kJ/mol above their middle one, or the lower of two. Such a stray is left out, but wouldn't be noticed in a complex with a ligand, which nearly always has only one. In 189 reactions with no outer waters, ωB97M-V/def2-QZVPPD was 2.9 kJ/mol from the main method on average (4.2% of their free energies' mean size). In 189 reactions with no outer waters, ωB97M-V by Psi4 was 0.9 kJ/mol from the main method on average (1.3% of their free energies' mean size).", "runs": "The runs below include those on rival forms, whose warnings needn't apply to the forms that are used."}, "results": [{"model": "with 12 outer waters", "equation": "[Co(H₂O)₆]²⁺ + NCS⁻ ⇌ [Co(NCS)(H₂O)₅]⁺ + H₂O", "known_error": "Against 553 binding constants that were measured, or follow from measured constants, ωB97M-V's values with 12 outer waters were 2.5 powers of ten off on average (50% of their mean size), with a mean error of +1.8. The other methods' average misses were: PBE0-D3(BJ) 3.3, r²SCAN-D4 2.9, CCSD(T) 2.5 (on 131). Between like-charged cases that differ only in the ion or the ligand, the 2741 changes were off by 67% of their measured mean size, and 92% of the 1754 of a power of ten or more had the right sign. Within one oxidation state, the 2708 changes were off by 67% of their measured mean size, and 92% of the 1736 of a power of ten or more had the right sign. The check of ωB97M-V, whose marks were 2 powers of ten, 50% and 85%, was missed. For the 270 with a ligand that we class, like this one, as binding by one donor, the mean error was +0.3, with a standard deviation of 1.9. For the 137 with this case's charges, the mean error was +1.3, with a standard deviation of 2.0. For the 52 with this ion, the mean error was +2.8, with a standard deviation of 2.4. For the 5 with this ligand, the mean error was +1.3, with a standard deviation of 2.1.", "scatter": "Independent searches of one solute's outer waters scatter by about 6 kJ/mol, which here is a standard deviation of about 1.3 in the value.", "log₁₀ K of binding": {"ωB97M-V": 4.8, "PBE0-D3(BJ)": 4.9, "r²SCAN-D4": 5.0}, "agreement": "The 3 methods agree in sign, and span 0.2, or 4% of ωB97M-V's value. They share the structures and the model of the water, whose errors aren't in that spread."}, {"model": "with no outer waters", "equation": "[Co(H₂O)₆]²⁺ + NCS⁻ ⇌ [Co(NCS)(H₂O)₅]⁺ + H₂O", "known_error": "Against 553 binding constants that were measured, or follow from measured constants, ωB97M-V's values with no outer waters were 9.3 powers of ten off on average (185% of their mean size), with a mean error of +9.3. The other methods' average misses were: PBE0-D3(BJ) 10.0, r²SCAN-D4 10.1, LC-ωPBE-D3(BJ) 10.4, CCSD(T) 9.1 (on 188). Between like-charged cases that differ only in the ion or the ligand, the 2741 changes were off by 121% of their measured mean size, and 93% of the 1754 of a power of ten or more had the right sign. Within one oxidation state, the 2708 changes were off by 120% of their measured mean size, and 93% of the 1736 of a power of ten or more had the right sign. The check of ωB97M-V, whose marks were 2 powers of ten, 50% and 85%, was missed. For the 270 with a ligand that we class, like this one, as binding by one donor, the mean error was +6.9, with a standard deviation of 5.1. For the 137 with this case's charges, the mean error was +7.7, with a standard deviation of 4.2. For the 52 with this ion, the mean error was +7.8, with a standard deviation of 5.1. For the 5 with this ligand, the mean error was +5.2, with a standard deviation of 1.6.", "log₁₀ K of binding": {"ωB97M-V": 5.5, "PBE0-D3(BJ)": 6.6, "r²SCAN-D4": 7.0, "LC-ωPBE-D3(BJ)": 6.4}, "agreement": "The 4 methods agree in sign, and span 1.5, or 27% of ωB97M-V's value. They share the structures and the model of the water, whose errors aren't in that spread.", "in_another_continuum": {"ωB97M-V in C-PCM": 6.2}, "repeats": {"ωB97M-V": 5.5, "ωB97M-V/def2-QZVPPD": 5.13, "ωB97M-V by Psi4": 5.57}}], "free_energy's_parts_kJ_per_mol": {"ωB97M-V energy in a vacuum": -768.6, "ωB97M-V SMD solvation": 731.2, "B3LYP-D4 nuclear motion, with spin and symmetry": 5.9, "total with no outer waters": -31.4, "ωB97M-V change to the model with outer waters": 4.3, "total with 12 outer waters": -27.1}, "species": [{"species": "[Co(H₂O)₆]²⁺", "spin": "quartet", "spins_tried": ["quartet"], "ωB97M-V_⟨S²⟩": 3.754, "coordination_number": 6, "shape": "octahedral", "bonds_to_the_centre": [{"donor": "H₂O", "B3LYP-D4_lengths_Å": [2.112, 2.113, 2.113, 2.126, 2.126, 2.126], "ωB97M-V_bond_orders": [0.16, 0.16, 0.16, 0.16, 0.16, 0.16]}], "ωB97M-V_charges_e": {"Co": 1.44, "H₂O, on average": 0.09}, "ωB97M-V_spin_on_the_centre": 2.8, "most_positive_proton": {"on": "O", "ωB97M-V_charge_e": 0.436, "B3LYP-D4_bond_length_Å": 0.971}, "ωB97M-V_levels_eV": {"highest filled": -10.672, "lowest empty": 0.311}, "ωB97M-V_dipole_D": 8.37, "ωB97M-V_SMD_solvation_energy_kJ_per_mol": -928.8, "B3LYP-D4_zero_point_energy_kJ_per_mol": 384.8, "B3LYP-D4_symmetric_stretch_of_the_bonds_to_the_centre_cm⁻¹": 346, "symmetry_number": 24, "searched": {"relaxations by the learned potential": 396, "constitutions ranked by DFT": 13, "forms that DFT began to relax": 12}, "other_forms": [{"form": "[Co(H₂O)₅]²⁺", "spin": "quartet", "shape": "trigonal bipyramidal", "donors": {"H₂O": 5}, "free_energy_above_it_with_no_outer_waters_kJ_per_mol": {"ωB97M-V": 27.5, "PBE0-D3(BJ)": 23.6, "r²SCAN-D4": 29.8, "LC-ωPBE-D3(BJ)": 21.7}}], "its_clusters_with_outer_waters": [{"hydrogen_bonds_given_to_the_outer_waters": 12, "hydrogen_bonds_taken_from_them": 6, "ωB97M-V_charge_on_them_e": 0.52, "B3LYP-D4_bonds_to_the_centre_Å": {"H₂O": [2.138, 2.142, 2.143, 2.153, 2.156, 2.156]}, "ωB97M-V_chemical_potential_less_that_with_no_outer_waters_kJ_per_mol": -12.3}, {"hydrogen_bonds_given_to_the_outer_waters": 12, "hydrogen_bonds_taken_from_them": 3, "ωB97M-V_charge_on_them_e": 0.63, "B3LYP-D4_bonds_to_the_centre_Å": {"H₂O": [2.072, 2.134, 2.137, 2.148, 2.15, 2.172]}, "ωB97M-V_chemical_potential_less_that_with_no_outer_waters_kJ_per_mol": -23.4}, {"hydrogen_bonds_given_to_the_outer_waters": 12, "hydrogen_bonds_taken_from_them": 4, "ωB97M-V_charge_on_them_e": 0.59, "B3LYP-D4_bonds_to_the_centre_Å": {"H₂O": [2.073, 2.13, 2.151, 2.156, 2.162, 2.167]}, "ωB97M-V_chemical_potential_less_that_with_no_outer_waters_kJ_per_mol": -14.9}]}, {"species": "NCS⁻", "spin": "singlet", "ωB97M-V_most_negative_donor's_charge_e": -0.61, "ωB97M-V_levels_eV": {"highest filled": -8.146, "lowest empty": 1.09}, "ωB97M-V_dipole_D": 2.58, "ωB97M-V_SMD_solvation_energy_kJ_per_mol": -224.2, "B3LYP-D4_zero_point_energy_kJ_per_mol": 22.8, "symmetry_number": 1, "searched": {"relaxations by the learned potential": 88, "constitutions ranked by DFT": 1, "forms that DFT began to relax": 1}, "its_clusters_with_outer_waters": [{"hydrogen_bonds_given_to_the_outer_waters": 0, "hydrogen_bonds_taken_from_them": 6, "ωB97M-V_charge_on_them_e": -0.23, "ωB97M-V_chemical_potential_less_that_with_no_outer_waters_kJ_per_mol": -6.0}, {"hydrogen_bonds_given_to_the_outer_waters": 0, "hydrogen_bonds_taken_from_them": 4, "ωB97M-V_charge_on_them_e": -0.2, "ωB97M-V_chemical_potential_less_that_with_no_outer_waters_kJ_per_mol": -6.0}, {"hydrogen_bonds_given_to_the_outer_waters": 0, "hydrogen_bonds_taken_from_them": 4, "ωB97M-V_charge_on_them_e": -0.2, "ωB97M-V_chemical_potential_less_that_with_no_outer_waters_kJ_per_mol": -1.1}]}, {"species": "[Co(NCS)(H₂O)₅]⁺", "spin": "quartet", "spins_tried": ["quartet"], "ωB97M-V_⟨S²⟩": 3.755, "coordination_number": 6, "shape": "octahedral", "opposite_each_other": ["H₂O and H₂O", "H₂O and H₂O", "H₂O and N of NCS"], "bonds_to_the_centre": [{"donor": "N of NCS", "B3LYP-D4_lengths_Å": [2.016], "ωB97M-V_bond_orders": [0.26]}, {"donor": "H₂O", "B3LYP-D4_lengths_Å": [2.138, 2.14, 2.146, 2.156, 2.158], "ωB97M-V_bond_orders": [0.15, 0.15, 0.15, 0.15, 0.14]}], "ωB97M-V_charges_e": {"Co": 1.43, "NCS": -0.85, "H₂O, on average": 0.09}, "ωB97M-V_spin_on_the_centre": 2.8, "most_positive_proton": {"on": "O", "ωB97M-V_charge_e": 0.434, "B3LYP-D4_bond_length_Å": 0.971}, "ωB97M-V_levels_eV": {"highest filled": -8.58, "lowest empty": 0.399}, "ωB97M-V_dipole_D": 19.35, "ωB97M-V_SMD_solvation_energy_kJ_per_mol": -391.0, "B3LYP-D4_zero_point_energy_kJ_per_mol": 347.2, "symmetry_number": 4, "searched": {"relaxations by the learned potential": 176, "constitutions ranked by DFT": 21, "forms that DFT began to relax": 9}, "other_forms": [{"form": "[Co(NCS)(H₂O)₄]⁺", "spin": "quartet", "shape": "trigonal bipyramidal", "donors": {"N of NCS": 1, "H₂O": 4}, "free_energy_above_it_with_no_outer_waters_kJ_per_mol": {"ωB97M-V": 17.5, "PBE0-D3(BJ)": 12.1, "r²SCAN-D4": 16.7, "LC-ωPBE-D3(BJ)": 12.1}}], "B3LYP-D4_harmonic_wavenumbers_cm⁻¹": "33 35 56 74 88 92 114 124 125 129 144 146 151 155 167 182 211 236 286 301 310 332 376 394 402 405 410 488 492 534 550 562 570 580 839 1574 1580 1582 1583 1583 2143 3750 3751 3752 3753 3755 3826 3828 3828 3828 3830", "B3LYP-D4_atoms_Å": "Co 0.000 0.000 0.000; S -4.707 0.699 -0.791; C -3.119 0.470 -0.524; N -1.965 0.303 -0.330; O -0.275 -1.996 0.714; O 0.337 -0.733 -1.999; O 0.048 0.801 1.983; O 2.084 -0.367 0.361; O 0.442 2.003 -0.671; H 0.541 -2.504 0.848; H -0.847 -2.559 0.168; H -0.384 -0.546 -2.622; H 0.485 -1.692 -2.059; H 0.075 0.139 2.693; H -0.700 1.381 2.201; H 2.585 0.389 0.707; H 2.582 -0.672 -0.414; H 1.386 2.201 -0.780; H 0.029 2.247 -1.515", "its_clusters_with_outer_waters": [{"hydrogen_bonds_given_to_the_outer_waters": 10, "hydrogen_bonds_taken_from_them": 5, "ωB97M-V_charge_on_them_e": 0.44, "B3LYP-D4_bonds_to_the_centre_Å": {"N of NCS": [2.044], "H₂O": [2.121, 2.14, 2.164, 2.165, 2.195]}, "ωB97M-V_chemical_potential_less_that_with_no_outer_waters_kJ_per_mol": -26.0}], "the_first_cluster's_B3LYP-D4_atoms_Å": "Co 0.000 0.000 0.000; S -4.742 0.995 -0.239; C -3.149 0.661 -0.088; N -2.004 0.400 -0.006; O -0.303 -1.980 0.698; O 0.088 -0.656 -2.036; O 0.229 0.675 2.043; O 2.153 -0.427 0.006; O 0.271 2.048 -0.647; H 0.448 -2.583 0.515; H -1.110 -2.388 0.302; H -0.686 -0.391 -2.608; H 0.199 -1.636 -2.149; H -0.351 0.137 2.651; H -0.095 1.606 2.103; H 2.624 0.046 0.736; H 2.561 -0.155 -0.845; H 1.154 2.334 -1.000; H -0.398 2.292 -1.330; O 2.084 -3.153 -0.049; H 2.727 -3.666 0.461; H 2.346 -2.204 0.023; O -0.533 3.275 1.681; H -0.215 3.029 0.780; H 0.105 3.924 2.011; O 2.951 0.884 2.237; H 1.979 0.822 2.396; H 3.361 0.328 2.916; O -2.684 -2.917 -0.239; H -3.130 -2.457 -0.991; H -2.812 -3.865 -0.394; O -1.743 2.682 -2.449; H -2.503 3.009 -1.942; H -1.562 3.377 -3.102; O -1.387 -0.740 3.660; H -2.094 -1.210 3.147; H -0.902 -1.441 4.120; O -1.995 0.096 -3.524; H -2.070 1.012 -3.180; H -2.737 -0.409 -3.125; O 2.608 0.208 -2.652; H 3.077 -0.333 -3.303; H 1.668 -0.099 -2.649; O -3.943 -1.490 -2.254; H -4.583 -1.968 -2.805; H -4.471 -0.832 -1.754; O -3.421 -1.932 2.263; H -3.197 -2.313 1.382; H -3.852 -2.652 2.749; O 2.699 2.725 -1.629; H 2.796 1.893 -2.148; H 2.656 3.436 -2.285; O 0.518 -3.324 -2.301; H 1.166 -3.422 -1.568; H 1.015 -3.525 -3.109"}], "run_times": ["a search by a learned potential (OrbMol-v2, with a cheap continuum), with single points by B3LYP-D4 in C-PCM water in PySCF, 4 runs (3 to 22 atoms): 18 to 286 s each on 8 vCPUs (AMD EPYC).", "relaxation of the likeliest forms by B3LYP-D4 in C-PCM water, in PySCF, 3 runs (22 atoms): 819 to 2,050 s each on 8 vCPUs (AMD EPYC, Intel Xeon).", "a search by a learned potential (OrbMol-v2, with a cheap continuum), with single points and forces by B3LYP-D4 in C-PCM water in PySCF, 2 runs (22 atoms): 264 to 780 s each on 8 vCPUs (AMD EPYC, Intel Xeon).", "relaxation of the likeliest forms by B3LYP-D4 in C-PCM water, in PySCF, 2 runs (3 atoms): 17 to 25 s each on 4 vCPUs (AMD EPYC).", "vibrations by B3LYP-D4 in C-PCM water, in PySCF, 2 runs (3 atoms): 5 to 11 s each on 4 vCPUs (AMD EPYC).", "def2-TZVPD single points in PySCF, in four functionals in SMD water, and in ωB97M-V also in C-PCM and a vacuum, 10 runs (3 to 19 atoms): 11 to 1,121 s each on 4 vCPUs (AMD EPYC, Intel Xeon).", "vibrations by B3LYP-D4 in C-PCM water, in PySCF, 4 runs (16 to 19 atoms): 251 to 439 s each on 16 vCPUs (AMD EPYC, Intel Xeon).", "a search of outer waters by a learned potential (OrbMol-v2, with a cheap continuum), 7 runs (39 to 55 atoms): 402 to 971 s each on 32 vCPUs (AMD EPYC, Intel Xeon).", "relaxation with outer waters by B3LYP-D4 in C-PCM water, in PySCF, 7 runs (39 to 55 atoms): 302 to 1,875 s each on 16 vCPUs (AMD EPYC, Intel Xeon).", "vibrations with outer waters by B3LYP-D4 in C-PCM water, in PySCF, 16 runs (39 to 55 atoms): 837 to 2,088 s each on 32 vCPUs (AMD EPYC, Intel Xeon).", "def2-TZVPD single points in PySCF, in three functionals in SMD water, 3 runs (55 atoms): 1,372 to 1,709 s each on 16 vCPUs (AMD EPYC).", "def2-TZVPD single points in PySCF, in three functionals in SMD water, 3 runs (39 atoms): 801 to 912 s each on 8 vCPUs (AMD EPYC).", "def2-TZVPD single points in PySCF, in three functionals in SMD water (55 atoms): 1,063 s on 32 vCPUs (AMD EPYC).", "ωB97M-V/def2-QZVPPD single point in SMD water, in PySCF, 2 runs (19 atoms): 233 to 368 s each on 8 vCPUs (Intel Xeon).", "ωB97M-V/def2-QZVPPD single point in SMD water, in PySCF, 2 runs (3 atoms): 8 to 12 s each on 4 vCPUs (AMD EPYC, Intel Xeon)."]}